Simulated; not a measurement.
{"formula": "Na2SrAsH", "space_group": "P4/mmm", "property": "band gap", "method": {"name": "HSE06, without phonons or spin–orbit coupling, but for the values that name the coupling", "program": "dft", "known_error": "In our tests on 150 semiconductors to which it gave 1 to 4 eV, HSE06 missed the measured gap by 0.3 eV on average, and was up to about 1 eV too narrow in ionic ones."}, "notes": ["The change that spin–orbit coupling makes to the gap is from HSE06 made self-consistent with it.", "In our tests on 16 gaps under 4 eV, HSE06 with the coupling was 0.2 eV narrower than measured on average, and it can be 1 eV narrower in an ionic crystal."], "values": {"band_gap_eV": 1.07, "gap_type": "indirect", "valence_top_at": "Z", "conduction_bottom_at": "A", "least_direct_gap_eV": 2.11, "least_direct_gap_at": "Γ", "band_gap_with_spin_orbit_eV": 0.96, "least_direct_gap_with_spin_orbit_eV": 2.01}, "structure": {"cell": {"a": 4.564, "c": 5.097}, "sites": [["Na", "2e", 0, 0.5, 0.5], ["Sr", "1a", 0, 0, 0], ["As", "1c", 0.5, 0.5, 0], ["H", "1b", 0, 0, 0.5]], "relaxed_in": "r²SCAN", "starting_structure": "a calculated one from the Alexandria database"}, "ground_state": {"method": "r²SCAN", "program": "dft", "energy_above_hull_meV_per_atom": 60, "band_gap_eV": 0.84, "magnetic_order": "none"}, "run_times": {"this_property": ["HSE06 single point with band energies (5 atoms, 216 k-points, bands at 4 k-points): 17 s on 16 vCPUs (Intel Xeon).", "r²SCAN+SOC single point with band energies (5 atoms, 108 k-points, with a search for the band edges over many further k-points): 9 s on 16 vCPUs (Intel Xeon).", "HSE06+SOC single point with band energies (5 atoms, 216 k-points, bands at 2 k-points): 1.7 min on 16 vCPUs (Intel Xeon).", "Together these used 34 vCPU-minutes."]}}